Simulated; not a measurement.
{"property": "hyperfine couplings of a paramagnetic defect, as ESR and ENDOR would see them", "host": "polar orthorhombic HfO₂", "formula": "HfO2", "defect": "La on a site of Hf", "symbol": "La_Hf", "charge": 1, "spin_S": "1", "method": "Every coupling is calculated by DFT, and not measured, in the plane-wave PAW program VASP 6.6.1 (a patched build), with the tensors as in Szász, Hornos, Marsman and Gali (Phys. Rev. B 88, 075202). Each is under its method's name: the screened hybrid HSE06; DD-PBE0, an unscreened hybrid with a share of 1/ε∞ = 0.212 of exact exchange (with ε∞ from r²SCAN in our DFT code); the meta-GGA r²SCAN; or the GGA PBEsol. With less exact exchange a trapped carrier tends to spread further. The cell has 144 sites, on r²SCAN's lattice from our DFT code, with the Γ point alone, a cutoff of 400 eV and the PAW files Hf_sv, La_GW and O. The starting structure and the spin came from an earlier search over sites, shapes and spins, in r²SCAN and HSE06 in our DFT code. HSE06 relaxed it at that spin, aiming at forces under 0.05 eV/Å. Each method was then made self-consistent at that one structure and spin, from HSE06's orbitals. The contact term includes VASP's perturbative term for the core's polarisation at O, which VASP finds with a GGA's potential in every method. It leaves out the frozen core's polarisation at Hf and La. No quadrupole coupling is given for La and Hf, as the field gradient there depends too much on the PAW file or on spin–orbit coupling. No zero-field splitting is given, since this method can't give one for spins on heavier atoms or on separate anions. The calculation is scalar-relativistic, with no spin–orbit coupling, and so has no g shift and no orbital term. It has no vibrations either. Nuclear spins, moments and abundances are from EasySpin's table, after Stone (IAEA INDC(NDS)-0658 and 0650).", "lab_check": "For nuclei other than transition-metal guests' own, the method passed its check against 73 measured couplings of 45 centres: HSE06's median error in a coupling's size was 7%, with 65 within 30%. DD-PBE0's was 7%, r²SCAN's 10% and PBEsol's 19%. HSE06's median error in 16 measured quadrupole couplings' sizes was 8%, and 58 of 71 centres had the point group of their source's model. Signs weren't checked, and many of the measured values were read from abstracts or from others' tables. Another 8 measured centres have no finished calculation.", "known_error": "In tests in HSE06 on a few centres, the largest coupling of the atom with the most spin changed by up to 7% in a cell twice as large (5 centres, in SiC, AlN, Si₃N₄ and HfO₂), by up to 3% with a higher cutoff and finer grids (9 centres), and by under 1% when relaxed further (10). In the first two of those tests, weaker couplings changed by up to 11% and 6%. All of those were at the Γ point. For five more centres in smaller cells of InGaZnO₄, In₂O₃ and ZnO, three of them at a mean-value point, the higher cutoff and finer grids changed none by over 4%. In narrower gaps the spin reaches further, and the errors are larger: for Se⁺ in Si, in PBEsol, 512 sites on a mesh changed the nearest Si's coupling by about 20%, and a weaker one by over a factor of two. Each PAW file was tested on a few small radicals or free ions, against all-electron X2C in PySCF in the same functional, with the coupling's operator by our own code. Each isotope below has VASP's error in a for the worst test with s-like spin, and for the worst with pure p or d spin, whose a comes from polarisation alone, where there was such a test. Those errors are percentages of the all-electron HSE06 value, and a positive one lies on the side away from zero. With p or d spin, much of r²SCAN's and PBEsol's difference from HSE06 in a is this error in the core's treatment, so b and the atoms' spins compare the functionals more fairly. The field gradients weren't tested in that way. Quadrupole couplings of B, Zn, Ga, Ge and In may be somewhat off. Searching 61 defects again, with three times the random moves, found a lower state at 7 of their 183 stable charges (4%).", "definitions": "Couplings are for H = S·A·I, with the state's whole spin S, and include the sign of the isotope's magnetic moment. The isotropic part a is the contact term. The axial part b is half of the dipolar principal value of largest size, so an axial tensor has a + 2b along its axis and a − b across it. At g = 2, 28.0 MHz splits a line by 1 mT. Vzz is the electric field gradient's principal value of largest size, and η is |Vxx − Vyy|/|Vzz|. In the methods other than HSE06, b and Vzz are from the principal values whose axes lie nearest to HSE06's. An atom's spin is the net spin, in electrons, of all the space that is nearer to it than to any other atom, so a vacancy's is shared among its neighbours. The parts by angular momentum are those within its PAW sphere, which misses much of a diffuse orbital and can take in some of a neighbour's. Places are in Å from the defect's middle. They and the axes are in the Cartesian frame of the primitive cell below. A small v is a vacancy.", "notes": ["The search met a lower state, at this charge or another, in which the host had rearranged further or another defect had formed. That state wasn't taken as a start.", "The atom with the most spin lies 4.7 Å from the defect, so the defect's images in the next cells may have helped to set its place.", "In the search for starts this host's cell held electrons even around isovalent Zr, so a weakly held electron may be partly the host's own."], "structure_in_HSE06": {"in_words": "One La lies on a 7-fold site of Hf, with 8 O at 2.28 to 3.03 Å.", "atoms_as_element_x_y_z_spin": ["La 0.00 0.00 0.00 0.04", "O -1.43 -1.19 1.33 0.01", "O -0.83 2.02 -0.76 0.53", "O 0.67 0.95 2.04 0.00", "O 1.24 -1.54 -1.34 0.00", "O 1.34 -1.50 1.32 0.02", "O -1.61 -1.19 -1.35 0.00", "O 2.16 0.97 -0.79 0.37", "O -1.49 3.93 -1.25 0.38", "O 4.38 1.54 -0.73 0.58"]}, "spin_on_all_atoms_by_element": {"HSE06": {"Hf": -0.06, "La": 0.04, "O": 2.02}, "DD-PBE0": {"Hf": -0.06, "La": 0.04, "O": 2.02}, "r²SCAN": {"Hf": -0.06, "La": 0.05, "O": 2.01}, "PBEsol": {"Hf": -0.04, "La": 0.05, "O": 1.99}}, "isotopes": {"¹³⁹La": {"I": "7/2", "γ/2π_MHz/T": 6.061, "Q_barn": 0.2, "natural_abundance_percent": 99.91, "tests_on_radicals": {"with pure d spin": "none", "with s-like spin": {"all_electron_a_in_HSE06_MHz": 2920, "VASP's_error_percent": {"HSE06": -8, "r²SCAN": -11, "PBEsol": -17}}, "VASP's_error_in_b_in_HSE06_percent": -2}}, "¹⁷O": {"I": "5/2", "γ/2π_MHz/T": -5.774, "Q_barn": -0.0256, "natural_abundance_percent": 0.038, "tests_on_radicals": {"with s-like spin": {"all_electron_a_in_HSE06_MHz": -275, "VASP's_error_percent": {"HSE06": 3, "r²SCAN": 15, "PBEsol": 6}}, "with pure p spin": {"all_electron_a_in_HSE06_MHz": -58.8, "VASP's_error_percent": {"HSE06": 5, "r²SCAN": 69, "PBEsol": 19}}, "VASP's_error_in_b_in_HSE06_percent": 2}}, "¹⁷⁷Hf": {"I": "7/2", "γ/2π_MHz/T": 1.728, "Q_barn": 3.37, "natural_abundance_percent": 18.6, "tests_on_radicals": {"with pure d spin": "none", "with s-like spin": {"all_electron_a_in_HSE06_MHz": 511, "VASP's_error_percent": {"HSE06": 10, "r²SCAN": 10, "PBEsol": 12}}, "VASP's_error_in_b_in_HSE06_percent": -7}}}, "about_the_shells": "No symmetry was imposed on the runs. The approximate point group has those of the crystal's operations that keep the nearby atoms within 0.07 Å (0.2 Å in a flexible network, if its bonds match), and the main spins and their couplings within 15%, in HSE06 or on a mesh if one was run. Spins and tensors are averaged over it, since the supercell and its k-point often have less symmetry than the defect. Where they split like nuclei by more than that, the group found is too low. A shell is the nuclei of one element that lie about as far from the defect's middle and whose principal values match within about 5% of the largest, by symmetry or by chance. Its values are their mean, and its place, neighbours and axis are those of one of them. Only the defect's own atoms, those with the most spin and the most strongly coupled are given, and none that lies nearly as close to the defect's image in the next cell. The values are for one frozen structure, whose spin can be gathered on fewer atoms than ESR finds. A real centre that hops or tunnels between like distortions shows their average, and one on another of the host's sites may differ.", "approximate_point_group": "C1", "shells": [{"nucleus": "¹³⁹La", "count": 1, "role": "the defect's own", "place_Å": "0.00 0.00 0.00", "from_the_nearest_atom_with_the_most_spin_Å": 4.7, "neighbours": "8 O at 2.28 to 3.03 Å", "spin_on_each_atom": {"HSE06": 0.042, "DD-PBE0": 0.043, "r²SCAN": 0.046, "PBEsol": 0.051}, "spin_in_its_sphere_in_HSE06": {"s": 0.005, "p": 0.028, "d": 0.006, "f": 0.007}, "isotropic_a_MHz": {"HSE06": 70.3, "DD-PBE0": 67.3, "r²SCAN": 78.0, "PBEsol": 39.5}, "axial_b_MHz": {"HSE06": 22.3, "DD-PBE0": 22.3, "r²SCAN": 23.2, "PBEsol": 23.6}, "principal_values_in_HSE06_MHz": [115, 61.5, 34.5], "axis_of_b_in_HSE06": "-0.31 0.87 -0.38"}, {"nucleus": "¹⁷O", "count": 1, "role": "the one with the most spin in HSE06", "place_Å": "4.38 1.54 -0.73", "neighbours": "3 Hf at 2.13 to 2.24 Å and 1 O at 2.29 Å", "spin_on_each_atom": {"HSE06": 0.579, "DD-PBE0": 0.565, "r²SCAN": 0.521, "PBEsol": 0.453}, "spin_in_its_sphere_in_HSE06": {"s": 0.011, "p": 0.49}, "isotropic_a_MHz": {"HSE06": -28.3, "DD-PBE0": -25.9, "r²SCAN": -40.1, "PBEsol": -15.5}, "core's_part_of_a_in_HSE06_MHz": 39.5, "axial_b_MHz": {"HSE06": -46.0, "DD-PBE0": -44.9, "r²SCAN": -41.6, "PBEsol": -35.0}, "principal_values_in_HSE06_MHz": [-120, 18.1, 17.4], "axis_of_b_in_HSE06": "0.87 0.44 0.22", "quadrupole_coupling_eQVzz/h_MHz": {"HSE06": -8.97, "DD-PBE0": -8.7, "r²SCAN": -7.71, "PBEsol": -6.17}, "η_in_HSE06": 0.07}, {"nucleus": "¹⁷O", "count": 1, "place_Å": "-0.83 2.02 -0.76", "from_the_nearest_atom_with_the_most_spin_Å": 5.23, "neighbours": "1 O at 2.08 Å, 2 Hf at 2.10 to 2.11 Å and 1 La at 2.31 Å", "spin_on_each_atom": {"HSE06": 0.534, "DD-PBE0": 0.525, "r²SCAN": 0.492, "PBEsol": 0.436}, "spin_in_its_sphere_in_HSE06": {"s": 0.011, "p": 0.465}, "isotropic_a_MHz": {"HSE06": -28.9, "DD-PBE0": -26.8, "r²SCAN": -40.2, "PBEsol": -17.9}, "core's_part_of_a_in_HSE06_MHz": 37.8, "axial_b_MHz": {"HSE06": -44.0, "DD-PBE0": -43.2, "r²SCAN": -40.8, "PBEsol": -34.8}, "principal_values_in_HSE06_MHz": [-117, 15.3, 14.9], "axis_of_b_in_HSE06": "-0.20 0.96 -0.18", "quadrupole_coupling_eQVzz/h_MHz": {"HSE06": -9.1, "DD-PBE0": -8.88, "r²SCAN": -8.02, "PBEsol": -6.62}, "η_in_HSE06": 0.38}, {"nucleus": "¹⁷O", "count": 1, "place_Å": "-1.49 3.93 -1.25", "from_the_nearest_atom_with_the_most_spin_Å": 6.36, "neighbours": "1 O at 2.08 Å and 4 Hf at 2.20 to 2.30 Å", "spin_on_each_atom": {"HSE06": 0.385, "DD-PBE0": 0.383, "r²SCAN": 0.365, "PBEsol": 0.34}, "spin_in_its_sphere_in_HSE06": {"s": 0.011, "p": 0.331}, "isotropic_a_MHz": {"HSE06": -34.6, "DD-PBE0": -32.6, "r²SCAN": -40.8, "PBEsol": -22.6}, "core's_part_of_a_in_HSE06_MHz": 27.1, "axial_b_MHz": {"HSE06": -31.7, "DD-PBE0": -31.5, "r²SCAN": -30.1, "PBEsol": -27.0}, "principal_values_in_HSE06_MHz": [-98.0, -3.03, -2.84], "axis_of_b_in_HSE06": "-0.34 0.93 -0.16", "quadrupole_coupling_eQVzz/h_MHz": {"HSE06": -6.15, "DD-PBE0": -6.12, "r²SCAN": -5.64, "PBEsol": -4.97}, "η_in_HSE06": 0.25}, {"nucleus": "¹⁷O", "count": 1, "place_Å": "2.16 0.97 -0.79", "from_the_nearest_atom_with_the_most_spin_Å": 2.29, "neighbours": "2 Hf at 2.02 to 2.13 Å, 1 O at 2.29 Å and 1 La at 2.49 Å", "spin_on_each_atom": {"HSE06": 0.369, "DD-PBE0": 0.372, "r²SCAN": 0.365, "PBEsol": 0.344}, "spin_in_its_sphere_in_HSE06": {"s": 0.008, "p": 0.319}, "isotropic_a_MHz": {"HSE06": -23.3, "DD-PBE0": -21.6, "r²SCAN": -30.4, "PBEsol": -14.1}, "core's_part_of_a_in_HSE06_MHz": 25.8, "axial_b_MHz": {"HSE06": -30.1, "DD-PBE0": -30.1, "r²SCAN": -29.4, "PBEsol": -26.4}, "principal_values_in_HSE06_MHz": [-83.4, 7.05, 6.46], "axis_of_b_in_HSE06": "1.00 0.04 0.02", "quadrupole_coupling_eQVzz/h_MHz": {"HSE06": -6.01, "DD-PBE0": -6.03, "r²SCAN": -5.67, "PBEsol": -5.11}, "η_in_HSE06": 0.54}, {"nucleus": "¹⁷⁷Hf", "count": 2, "place_Å": "-0.24 2.63 -2.67", "from_the_nearest_atom_with_the_most_spin_Å": 5.13, "neighbours": "7 O at 2.02 to 2.30 Å", "spin_on_each_atom": {"HSE06": -0.012, "DD-PBE0": -0.011, "r²SCAN": -0.011, "PBEsol": -0.007}, "spin_in_its_sphere_in_HSE06": {"s": -0.001, "d": -0.012}, "isotropic_a_MHz": {"HSE06": -12.6, "DD-PBE0": -12.0, "r²SCAN": -10.6, "PBEsol": -8.28}, "axial_b_MHz": {"HSE06": -0.5, "DD-PBE0": -0.48, "r²SCAN": -0.46, "PBEsol": -0.41}, "principal_values_in_HSE06_MHz": [-13.6, -12.5, -11.7]}, {"nucleus": "¹⁷⁷Hf", "count": 1, "place_Å": "2.70 2.72 0.05", "from_the_nearest_atom_with_the_most_spin_Å": 2.19, "neighbours": "7 O at 2.02 to 2.23 Å", "spin_on_each_atom": {"HSE06": -0.019, "DD-PBE0": -0.017, "r²SCAN": -0.016, "PBEsol": -0.011}, "spin_in_its_sphere_in_HSE06": {"s": -0.001, "p": -0.001, "d": -0.018}, "isotropic_a_MHz": {"HSE06": -11.6, "DD-PBE0": -11.1, "r²SCAN": -10.8, "PBEsol": -8.75}, "axial_b_MHz": {"HSE06": -0.39, "DD-PBE0": -0.37, "r²SCAN": -0.33, "PBEsol": -0.2}, "principal_values_in_HSE06_MHz": [-12.4, -11.5, -10.9], "axis_of_b_in_HSE06": "0.68 -0.52 -0.52"}, {"nucleus": "¹⁷⁷Hf", "count": 1, "place_Å": "-2.94 4.94 -2.56", "from_the_nearest_atom_with_the_most_spin_Å": 8.28, "neighbours": "7 O at 2.03 to 2.26 Å", "spin_on_each_atom": {"HSE06": 0.007, "DD-PBE0": 0.007, "r²SCAN": 0.006, "PBEsol": 0.007}, "spin_in_its_sphere_in_HSE06": {"p": 0.003, "d": 0.003}, "isotropic_a_MHz": {"HSE06": 6.39, "DD-PBE0": 6.21, "r²SCAN": 4.8, "PBEsol": 2.98}, "axial_b_MHz": {"HSE06": 2.53, "DD-PBE0": 2.57, "r²SCAN": 2.56, "PBEsol": 2.66}, "principal_values_in_HSE06_MHz": [11.4, 3.91, 3.81], "axis_of_b_in_HSE06": "0.78 -0.29 0.56"}], "agreement_between_methods": {"about": "Each is against HSE06. The overlap is 1 − Σ|s − s′|/Σ(|s| + |s′|) over all atoms, and is 1 where their spins are the same. The counts and the mean are over the shells above that have a principal value of 5 MHz or more in HSE06, and the mean is of the changes' sizes, in the principal value whose axis lies nearest to that of HSE06's largest. DD-PBE0 has nearly HSE06's share of exact exchange in this host, so their agreement is little test.", "DD-PBE0": {"overlap_of_the_atoms'_spins": 0.99, "shells_with_the_same_sign_of_a": "8 of 8", "same_strongest_shell": true, "mean_change_in_the_largest_principal_value_percent": 3}, "r²SCAN": {"overlap_of_the_atoms'_spins": 0.94, "shells_with_the_same_sign_of_a": "8 of 8", "same_strongest_shell": false, "mean_change_in_the_largest_principal_value_percent": 8}, "PBEsol": {"overlap_of_the_atoms'_spins": 0.86, "shells_with_the_same_sign_of_a": "8 of 8", "same_strongest_shell": false, "mean_change_in_the_largest_principal_value_percent": 26}}, "host_crystal": {"space_group": "Pca2_1", "primitive_cell_Å": ["0.0000 5.0301 0.0000", "0.0000 0.0000 5.0588", "5.2461 0.0000 0.0000"], "supercell_matrix": [[-2, 1, -1], [1, -2, -1], [-1, -2, 1]], "nearest_image_Å": 12.4}, "run_times": ["a rough start in PBEsol or PBEsol+U, an HSE06 relaxation, and the couplings in HSE06 and then in the three other methods, in VASP (144 atoms): 15,528 s on 16 vCPUs (AMD EPYC)."]}